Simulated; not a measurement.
{"formula": "Sc2Te3", "space_group": "P-31c", "property": "refractive index and optical absorption", "method": {"name": "r²SCAN with spin–orbit coupling, by independent particles, with the shift that would give HSE06's gap without the coupling, and without excitons, local fields or phonons", "program": "dft", "known_error": "In our tests it missed 15 measured gaps of compounds of Tl, Pb or Bi by 0.4 eV on average, mostly too low, and eight refractive indices were 4% too high."}, "notes": ["Each transition is smeared by 0.1 eV, which limits how well an onset is placed.", "The remaining notes are on the crystal's structure and ground state.", "The ground state's band edges weren't searched for again with spin–orbit coupling, so its gap with that may be too wide. The ground state's two gaps alone don't show whether spin–orbit coupling has inverted the bands.", "With spin–orbit coupling a gap in r²SCAN+rVV10 is usually too narrow, unless the bands are inverted, so it needn't be nearer the real one than the gap without."], "caution": "Some of these results are doubtful; see the notes after them.", "structure": {"cell": {"a": 7.139, "c": 13.571}, "sites": [["Sc", "2b", 0, 0, 0], ["Sc", "2c", "1/3", "2/3", 0.25], ["Sc", "4f", "1/3", "2/3", 0.5077], ["Te", "12i", 0.0058, 0.3346, 0.1251]], "relaxed_in": "r²SCAN+rVV10", "starting_structure": "a calculated one from the Open Quantum Materials Database"}, "values": {"refractive_index_at_long_wavelengths": 3.39, "electronic_permittivity": 11.5, "refractive_index_at_589_nm": 3.81, "refractive_index_at_589_nm_by_polarisation": {"across c": 4.09, "along c": 3.21}, "birefringence_at_long_wavelengths": 0.049, "birefringence_at_589_nm": 0.877, "abbe_number": null, "onset_of_direct_absorption_at_1_per_μm_eV": 0.79, "onset_above_band_gap_eV": 0.21, "onset_of_direct_absorption_at_10_per_μm_eV": 1.65, "direct_absorption_at_589_nm_per_μm": 25, "efficiency_of_an_ideal_solar_cell_0.5_μm_thick_by_direct_absorption_percent": 15.6}, "ground_state": {"method": "r²SCAN+rVV10", "program": "dft", "energy_above_hull_meV_per_atom": 0, "magnetic_order": "none"}, "notes_on_the_results": {"notes": ["Every transition is moved up by 0.44 eV, which without the coupling would make the least direct gap 1.04 eV, as in HSE06. The coupling narrows r²SCAN's least direct gap by 0.30 eV, to 0.30 eV, which the shift makes 0.74 eV. It narrows r²SCAN's band gap by 0.30 eV, and the same change turns the 0.88 eV in HSE06 into 0.58 eV.", "Some polarisation reaches 1 per μm at 0.74 eV, and at 0.91 eV all of them do, a spread of 0.17 eV. By axis, it is first reached at 0.91 eV across c and 0.74 eV along c.", "Up to 8 eV, the mean ε₂, smoothed by 0.1 eV, has a peak of 12 at 2.5 eV.", "Light of 589 nm lies above the direct gap, so the index there is the real part of a complex one, which we haven't tested and which can change fast with the wavelength. The mean index doesn't rise from 656 nm to 486, where it is 3.96 and 3.40, so it has no Abbe number.", "Sunlight (AM1.5G) offers 63.2 mA/cm² above the band gap of 0.58 eV, of which a film 500 nm thick on a mirror, with no reflection at its front, absorbs 54.7 by direct transitions. With only the radiative loss of a perfect absorber with that gap, a film's efficiency would be 15.6%. That is as uncertain as the absorption near the edge.", "Without the coupling, by the same functional and shift, absorption would reach 1 per μm at 1.09 eV, which is 0.21 eV above its band gap of 0.88 eV; the spread between polarisations would be 0.10 eV; at 589 nm the absorption would be 26 per μm and the index 3.88; a film's efficiency would be 24.0%.", "The shift exceeds the unshifted direct gap with the coupling, so the strength of the absorption near the edge is uncertain.", "The onsets share the error of HSE06's gap. In our tests on 27 semiconductors to which it gave under 1 eV, HSE06 missed the measured gap by 0.2 eV on average.", "The remaining notes are on the crystal's structure and ground state.", "In r²SCAN+rVV10, a gap as narrow as this crystal's is often half the real one, or less."]}, "run_times": {"this_property": ["r²SCAN single point, 2 runs (20 atoms): 21 s (32 k-points) and 22 s (75 k-points) on 4 vCPUs (AMD EPYC).", "r²SCAN single point with band energies, 3 runs (20 atoms, 48 k-points): from 12 s (bands at 21 k-points) to 16 s (bands at 36 k-points) on 16 vCPUs (AMD EPYC), summing to 42 s.", "HSE06 single point with band energies (20 atoms, 32 k-points, bands at 1 k-point): 47 s on 32 vCPUs (AMD EPYC).", "r²SCAN+SOC single point with band energies (20 atoms, 32 k-points, with a search for the band edges over many further k-points): 36 s on 16 vCPUs (AMD EPYC).", "r²SCAN+SOC ground state and band symmetries (20 atoms, 32 k-points): 4.1 min on 16 vCPUs (AMD EPYC).", "r²SCAN+SOC single point with independent-particle optics (20 atoms, 108 k-points, 864-point k-mesh for the optics, 290 empty bands): 62 min on 32 vCPUs (AMD EPYC).", "r²SCAN single point with independent-particle optics (20 atoms, 108 k-points, 864-point k-mesh for the optics, 145 empty bands): 3.6 min on 16 vCPUs (AMD EPYC).", "r²SCAN single point with independent-particle optics (20 atoms, 75 k-points, 145 empty bands, k·p interpolation between the k-points): 40 min on 4 vCPUs (AMD EPYC).", "Together these used 39 vCPU-hours."]}}